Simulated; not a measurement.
{"formula": "Ca2Mg3Ga2", "space_group": "C2/m", "property": "optical response and colour of a metal", "method": {"name": "r²SCAN", "program": "dft", "known_error": "In our tests on 21 metals, its reflectance near 633 nm missed the measured one by 4 percentage points in the median, but by 19 to 28 in copper, TiN and AuAl₂, and in an earlier test by 38 in VN."}, "notes": ["The spectrum is that of independent particles, without local fields or spin–orbit coupling. The free electrons' damping isn't calculated, but taken as 0.1 eV. The transitions between bands are smeared by 0.1 eV, and their lifetimes, which would smooth peaks and dips, are left out.", "A reflectance is a flat surface's at normal incidence, and the colour is that of its mirror reflection in daylight. They and ε are means over polarisations. The film is free-standing and has that mean ε, and the sunlight is AM1.5G. The sphere is far smaller than the wavelength, and a value for a range is a mean over photon energy.", "The lowest plasmon is taken as the first energy at which ε₁ rises through zero with an ε₂ under 2, or under 5 if that zero is sharp. The strongest peak of energy loss can lie far higher. Over 8 eV ε₁ often grazes zero, so the plasmon can be many eV wide, and another zero could have counted. Its energy hasn't been tested against measurement."], "structure": {"cell": {"a": 10.921, "b": 4.483, "c": 7.693, "beta": 114.54}, "sites": [["Ca", "4i", 0.3558, 0, 0.2175], ["Mg", "2a", 0, 0, 0], ["Mg", "4i", 0.1282, 0, 0.4322], ["Ga", "4i", 0.3523, 0, 0.7948]], "relaxed_in": "r²SCAN", "starting_structure": "a calculated one from the Alexandria database"}, "values": {"unscreened_plasma_energy_of_free_electrons_eV": 4.27, "least_unscreened_plasma_energy_over_polarisations_eV": 3.58, "polarisation_of_plasmon_and_onset": "in the direction in which the crystal conducts best", "lowest_plasmon_eV": 11.49, "interband_onset_eV": null, "reflectance_percent": {"450 nm": 62, "550 nm": 68, "633 nm": 69, "650 nm": 69}, "permittivity_at_633_nm": {"ε1": -13, "ε2": 16}, "interband_ε2": {"0.5 eV": 74, "0.75 eV": 45, "1 eV": 38, "1.25 eV": 37, "1.5 eV": 26, "2 eV": 15, "3 eV": 7.1, "5 eV": 3.7}, "plasmonic_quality_−ε1/ε2_at_633_nm": 0.79, "colour_CIELAB": {"L*": 86, "a*": -1, "b*": 4, "C*": 5}, "sunlight_absorbed_by_an_opaque_piece_percent": 31, "daylight_through_a_10_nm_film_percent": 29, "width_of_hyperbolic_range_eV": 0.0, "absorption_of_a_small_sphere_in_water_um2_per_um3": {"400 to 700 nm": 21, "700 to 1350 nm": 3.9}, "mean_interband_ε2_from_800_to_2500_nm": 41}, "ground_state": {"method": "r²SCAN", "program": "dft", "energy_above_hull_meV_per_atom": 37, "magnetic_order": "none"}, "notes_on_the_results": {"notes": ["The free electrons' plasma energy is 4.27 eV (5.0 at 50° from c, 4.1 along b and 3.6 at 25° from a). The plasmon is given for light polarised in the direction in which the crystal conducts best. With the transitions between bands, the lowest plasmon lies at 11.49 eV, where that polarisation's ε₁ rises through zero and ε₂, with the free electrons' part, is 0.20.", "For light polarised in the direction in which the crystal conducts best, the ε₂ of the transitions between bands is already over 1 at 0.3 eV, the lowest energy that is looked at, so no onset is given. A clear window, in which it stays under 1 just above the plasmon, is looked for only where the plasmon lies under 5 eV.", "At 633 nm, by axis, ε is −20 + 15i at 50° from c, −11 + 16i along b and −6.8 + 18i at 25° from a. Depending on the polarisation, the reflectance runs from 62 to 78%, a contrast of 16 points.", "The absorption of a small sphere of it in water has no strong, clear peak between 0.5 and 5 eV, but rises to 141 μm² per μm³ by 5 eV. The sphere's plasmon needs ε₁ near −3.5 and a small ε₂.", "From 0.71 eV to 1.22 eV, ε₁ is negative for one polarisation and positive for another. But to count as hyperbolic it has to be larger in size than ε₂ in both, and no such range is 0.05 eV wide. Within that stretch it comes nearest at 1.04 eV, where ε is −42 + 43i at 49° from a and 11 + 35i at 24° from c."]}, "run_times": {"this_property": ["r²SCAN single point with independent-particle optics (7 atoms, 400 k-points, 200-point k-mesh for the optics, 97 bands, k·p interpolation between the k-points): 1.9 min on 4 vCPUs (AMD EPYC)."]}}